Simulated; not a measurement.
{"formula": "Sc5Te4", "space_group": "I4/m", "property": "Bader charges", "method": {"name": "r²SCAN+rVV10, with Bader's analysis of the density", "program": "our DFT code", "known_error": "In our tests on over 100 crystals, our DFT code's and VASP's mean charges of an element differed by 0.01 e in the median, and by about 0.3 e at most, in perchlorates, where our DFT code's match a calculation with all the electrons."}, "notes": ["Sites are numbered by element in the order of the structure's list, and are given only where an element's atoms differ by 0.05 e or more.", "A Bader charge is not an oxidation state: in a salt it's usually smaller, and in an alloy it also counts how the atoms share the space.", "Our own script averages the atoms' charges, and gives any maximum of the density on a bond between two like atoms of a non-metal or metalloid to those atoms.", "Electrons between the atoms, as in an electride, count as an atom's unless the density has a maximum there.", "The values leave out spin–orbit coupling.", "The remaining notes are on the crystal's structure and ground state.", "r²SCAN+rVV10 can give a metal moments that are too large, or that the real one lacks, and can choose the wrong order."], "caution": "The crystal's structure or ground state is in some doubt; see the notes after the results.", "structure": {"cell": {"a": 10.86, "c": 4.074}, "sites": [["Sc", "2a", 0, 0, 0], ["Sc", "8h", 0.307, 0.3757, 0], ["Te", "8h", 0.0601, 0.2707, 0]], "relaxed_in": "r²SCAN+rVV10", "starting_structure": "a calculated one from the Alexandria database"}, "values": {"mean_charges_e": {"Sc": 1.21, "Te": -1.51}, "charges_of_unlike_sites_e": {"Sc1": 1.01, "Sc2": 1.25}, "mean_basin_volumes_Å3": {"Sc": 14.5, "Te": 42.0}}, "ground_state": {"method": "r²SCAN+rVV10", "program": "our DFT code", "energy_above_hull_meV_per_atom": 68, "magnetic_order": "ferromagnetic", "kind_of_order_is_decided_in_this_method": false}, "notes_on_the_results": {"notes": ["The remaining notes are on the crystal's structure and ground state.", "The magnetic order is undecided, since the lowest states are too close to rank with confidence."]}, "run_times": {"this_property": ["Our DFT code, r²SCAN+rVV10 single point with Bader charges (9 atoms, 768 k-points, spin-polarised): 60 s on 16 vCPUs (AMD EPYC)."]}}